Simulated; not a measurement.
{"formula": "Sr3TbRhO6", "space_group": "R-3c", "property": "electric field gradients and quadrupole couplings", "method": {"name": "r²SCAN", "program": "our DFT code", "known_error": "In our tests on 74 crystals, 83 quadrupole couplings of various elements lay typically 10% from the measured ones, and within 25% four times in five, though small ones can be far off."}, "notes": ["The gradients are for atoms at rest. Vzz is the tensor's principal value of largest size. A coupling is the size of eQVzz/h, for the isotope's tabulated quadrupole moment Q (Stone, IAEA, INDC(NDS)-0833, 2021).", "Any hyperfine field from the 4f moments of Tb is left out.", "The remaining notes are on the crystal's structure and ground state.", "Tb is calculated as trivalent, with its 4f electrons held in the core, so their moment and levels are left out. Its PAW file is pslibrary's, regenerated with an added f projector that was set by agreement with VASP.", "Tb's filled 4f level can really lie above the anions' bands, and narrow the gap greatly.", "The gap in r²SCAN is usually too narrow, unless a real 4f level lies inside it."], "structure": {"cell": {"a": 9.785, "c": 11.35}, "sites": [["Sr", "18e", 0.3695, 0, 0.25], ["Tb", "6a", 0, 0, 0.25], ["Rh", "6b", 0, 0, 0], ["O", "36f", 0.0226, 0.1796, 0.3884]], "relaxed_in": "r²SCAN", "starting_structure": "a calculated one from the Materials Project"}, "values": {"sites": {"Sr": {"Vzz_1e21_V_per_m2": 4.47, "asymmetry": 0.59, "isotope": "87Sr", "quadrupole_coupling_size_MHz": 33.0, "highest_NQR_line_MHz": 5.34}, "Tb": {"Vzz_1e21_V_per_m2": null}, "Rh": {"Vzz_1e21_V_per_m2": 3.15, "asymmetry": 0.0}, "O": {"Vzz_1e21_V_per_m2": 8.11, "asymmetry": 0.18, "Vzz_axis": "towards a neighbouring Rh", "isotope": "17O", "quadrupole_coupling_size_MHz": 5.02, "highest_NQR_line_MHz": 1.5}}}, "ground_state": {"method": "r²SCAN", "program": "our DFT code", "energy_above_hull_meV_per_atom": 0, "magnetic_order_without_4f_moments": "none"}, "notes_on_the_results": {"notes": ["In 10²¹ V/m², Vzz comes out as −34.1 (asymmetry 0.00) at Tb. That isn't given as a value, since the 4f electrons are frozen as a round shell, which leaves out their own gradient.", "By Löwdin's projections, O's p orbital along the axis of Vzz holds 1.52 electrons, and the two across it 1.72 each on average. These counts move charge from anions to cations, so they compare only between sites with like neighbours, and to about 0.03 electron. In our tests an imbalance of under 0.2 electron followed the gradient poorly."]}, "run_times": {"this_property": ["Our DFT code, r²SCAN single point with electric field gradients (22 atoms, 128 k-points): 15 s on 4 vCPUs (AMD EPYC).", "Our DFT code, r²SCAN single point (22 atoms, 128 k-points): 22 s on 4 vCPUs (AMD EPYC).", "Together these used 2.5 vCPU-minutes."]}}